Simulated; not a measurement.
{"formula": "Sr3In2Sn2", "space_group": "Immm", "property": "orbital make-up of the electronic states", "method": {"name": "r²SCAN, with Löwdin's projections of the states", "program": "our DFT code", "known_error": "In our tests on 61 crystals, our DFT code and VASP agreed within 0.05 eV on a centre and 1 point on a share nine times in ten, but another choice of orbitals often changes a share by 10 to 60% of itself, and typically moves a centre by 0.1 eV, or by 0.3 for an early metal's d and 0.7 for a metal's p."}, "notes": ["Our DFT code projects the states on free atoms' orbitals, made orthogonal by Löwdin's method, and our own script averages over energy, so counts and shares are approximate.", "A shell's centre is the mean energy of the middle 80% of its filled states, over all its element's atoms, and its marks are the means around their 10% and 90% points. Its count includes its share of the bonds, so a formally empty shell has one too.", "Energies are from the Fermi level, and states are counted down to −17 eV. A shell may have gaps between its marks, so its centre is a mean and needn't be a level. Weight in a distant band can pull a mark far out, and the centre too.", "Densities of states are of both spins, and are converged to about 5%, except beside narrow peaks and in dips. Those at the Fermi level are averaged over about 0.1 eV, so beside a steep edge they take in its tail.", "The rest of the states lies in shells that aren't named, such as most elements' outer s, or in no orbital, as between the atoms. Most metals' empty p shells aren't projected on, so their neighbours' counts and shares take in part of that weight.", "The empty d shell of Sr is projected on for the shares, and not for the counts.", "The d shell of Sr is wide enough to take in part of the neighbours' states, so its weight at the Fermi level can be too high.", "These states are calculated without spin–orbit coupling, which would split In 5p and Sn 5p."], "values": {"filled_shells": {"In 5s": {"electrons_per_atom": 1.2, "centre_eV": -6.05, "lower_mark_eV": -8.5, "upper_mark_eV": -3.0}, "In 5p": {"electrons_per_atom": 2.6, "centre_eV": -2.43, "lower_mark_eV": -6.9, "upper_mark_eV": -0.6}, "Sn 5s": {"electrons_per_atom": 1.5, "centre_eV": -7.27, "lower_mark_eV": -8.5, "upper_mark_eV": -4.0}, "Sn 5p": {"electrons_per_atom": 3.6, "centre_eV": -1.85, "lower_mark_eV": -4.3, "upper_mark_eV": -0.8}}, "states_at_the_fermi_level_per_eV_per_atom": 0.27, "mean_states_per_eV_per_atom_in_ranges_from_the_fermi_level": {"−1.5 to 0 eV": 0.56, "−0.3 to 0 eV": 0.3, "0 to 0.3 eV": 0.27, "0 to 1.5 eV": 0.48}, "shares_at_the_fermi_level_percent": {"Sr 4d": 50, "In 5p": 24, "Sn 5p": 18, "In 5s": 4, "the rest": 4}, "states_at_the_fermi_level_per_eV_per_atom_of_its_element": {"Sr 4d": 0.32, "In 5s": 0.041, "In 5p": 0.23, "Sn 5s": 0.002, "Sn 5p": 0.17}}, "structure": {"cell": {"a": 4.618, "b": 5.011, "c": 20.668}, "sites": [["Sr", "2a", 0, 0, 0], ["Sr", "4j", 0.5, 0, 0.1838], ["In", "4i", 0, 0, 0.4335], ["Sn", "4j", 0.5, 0, 0.3521]], "relaxed_in": "r²SCAN", "starting_structure": "a calculated one from the Alexandria database"}, "ground_state": {"method": "r²SCAN", "program": "our DFT code", "energy_above_hull_meV_per_atom": 30, "magnetic_order": "none"}, "notes_on_the_results": {"notes": ["Within 1.5 eV of the Fermi level the density of states, per eV and atom and averaged over about 0.1 eV, is highest (0.88) at −0.95 eV. It stays above half of that from −2.63 to −0.68 eV, which reaches beyond those 1.5 eV. Within 1.5 eV of the Fermi level it is lowest (0.25) at −0.45 eV."]}, "run_times": {"this_property": ["Our DFT code, r²SCAN single point with density of states, 2 runs (7 atoms, 8×8×8 k-mesh, 15×15×15 k-mesh for the density of states): 37 to 41 s each on 16 vCPUs (AMD EPYC).", "Of these, the runs added for the analysis of the shells (methods run: r²SCAN) used 11 vCPU-minutes.", "Of these, the runs added for the analysis of the Fermi level (methods run: r²SCAN) used 9.9 vCPU-minutes.", "A calculation may also rest on runs that weren't added for it."]}}